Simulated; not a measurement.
{"formula": "NiI2", "space_group": "R-3m", "property": "the electronic and static permittivities, Born charges and optical vibrations at Γ", "method": {"name": "the dielectric response, starting from the crystal as relaxed in PBE0", "program": "our DFT code", "run_in": "PBE0", "as_run": ["Our DFT code calculated the response to a field and the vibrations at Γ by perturbation theory in PBE0, for the relaxed crystal, in its magnetic order. The force constants come from a coarser k-mesh than usual, on which soft polar vibrations come out too soft."], "by_quantity": ["birefringence: PBE0, of the electrons alone, at long wavelengths; in size", "refractive index: PBE0, of the electrons alone, at long wavelengths"], "in_general": "Perturbation theory gives the electronic permittivity and, except in most magnets, the Born charges. Where it can't take the ground state's functional, another stands in. Harmonic vibrations give the ions' part. Against measurements, r²SCAN's electronic permittivity was typically 5% off (HSE06's 2%), at worst 31% high or 66% low, and the top frequency 3%. Across 120 crystals, r²SCAN's static permittivity was typically 4% off below 20, and 21% above. Our DFT code gives the electrons' response and force constants. A repeat uses VASP. Our own scripts take slopes where runs give only forces or Berry phases, impose symmetry and sum rules, find the modes, and apply Gonze and Lee's formulas."}, "notes": ["Our DFT code calculated the response to a field and the vibrations at Γ by perturbation theory in PBE0, for the relaxed crystal, in its magnetic order. The force constants come from a coarser k-mesh than usual, on which soft polar vibrations come out too soft."], "structure": {"cell": {"a": 3.97, "c": 22.304}, "sites": [["Ni", "3a", 0, 0, 0], ["I", "6c", 0, 0, 0.2643]], "relaxed_in": "PBE0", "starting_structure": "a calculated one from the Materials Project"}, "values": {"electronic_permittivity": 4.63, "static_permittivity": 6.2, "refractive_index": 2.152, "birefringence": 0.498, "lowest_optical_vibration_at_Γ_in_cm⁻¹": 72, "highest_vibration_at_Γ_without_the_longitudinal_shift_in_cm⁻¹": 186, "highest_vibration_at_Γ_with_the_longitudinal_shift_in_cm⁻¹": 190}, "notes_on_the_results": {"notes": ["Electronic permittivity ε∞, with the ions held: 5.32 in the plane of a and b and 3.27 along c, with a mean of 4.63. Well below the gap and above the vibrations, the mean gives a refractive index of 2.152, and the birefringence is 0.498, with the lower index for a field along c.", "Born charges in e, as means over directions: Ni +1.72 (principal values +0.74, +2.21 and +2.21), I −0.86 (principal values −1.11, −1.11 and −0.37).", "Static permittivity, with the ions free and the cell held: 7.64 in the plane of a and b and 3.43 along c, with a mean of 6.23. Of the 1.60 that the ions add to the mean, 1.55 comes from the vibration at 147 cm⁻¹ (kinetic energy 81% Ni and 19% I). The polar vibrations' mean frequency, weighted by what each adds and taken over inverse squares, is 148 cm⁻¹.", "Optical vibrations at Γ, without the longitudinal shift, in cm⁻¹: 72 (×2), 120, 147* (×2), 186*. Those marked * are infrared-active. The lowest one's kinetic energy is 100% I, and the highest one's 81% Ni and 19% I. With the field that a long polar wave brings, the highest frequency in any direction is 190 cm⁻¹."]}, "run_times": {"this_calculation": ["Our DFT code, PBE0 DFPT Γ-point phonons with their ground state (6 atoms, 25 k-points, spin-polarised): 11 min on 32 vCPUs (Intel Xeon).", "Our DFT code, PBE0 single point (6 atoms, 49 k-points, spin-polarised): 1.7 min on 16 vCPUs (AMD EPYC).", "Our DFT code, PBE0 DFPT permittivity and Born charges with their ground state (6 atoms, 49 k-points, spin-polarised): 6.5 min on 32 vCPUs (Intel Xeon).", "Together these used 10 vCPU-hours."]}}